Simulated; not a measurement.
{"formula": "Ga2TeS4", "space_group": "I4/m", "property": "core-level binding energy in X-ray photoemission", "of": {"line": "S 2p3/2"}, "method": {"name": "HSE06 without the valence electrons' spin–orbit coupling, with a core electron taken out of one atom in a supercell of 28 atoms, and the valence electrons relaxed (ΔSCF)", "program": "dft", "known_error": "In our tests without moments, this calculation in HSE06 missed 25 measured lines of B to Ti by 0.45 eV on average, mostly on the low side."}, "notes": ["The hole leaves the supercell charged. The DFT code adds 0.33 eV for its periodic images, with the electrons' permittivity of 5.8 to 8.0 that it gives in r²SCAN.", "Counted from the valence band's top, an energy tells as much of that top as of the atom's charge, and a spectrum that is counted from the Fermi level would lie higher.", "The energies are the calculation's own, with no measured line to set their scale. In the supercell, the DFT code's search for a lower state of the electrons was off. Satellites, vibrations and surfaces are left out.", "The remaining notes are on the crystal's structure and ground state.", "The gap in r²SCAN+rVV10 is typically 20 to 30% too narrow, by our tests."], "values": {"binding_energy_from_the_valence_band_top_eV": 160.68, "counted_from": "the valence band's top"}, "structure": {"cell": {"a": 7.246, "c": 6.138}, "sites": [["Ga", "4d", 0, 0.5, 0.25], ["Te", "2a", 0, 0, 0], ["S", "8h", 0.1662, 0.333, 0]], "relaxed_in": "r²SCAN+rVV10", "starting_structure": "a calculated one from the Alexandria database"}, "ground_state": {"method": "r²SCAN+rVV10", "program": "dft", "energy_above_hull_meV_per_atom": 8, "magnetic_order": "none"}, "notes_on_the_results": {"notes": ["The same calculation in plain r²SCAN gives 163.10 eV. Part of that difference is the core's own, and alike in all of the element's crystals."]}, "run_times": {"this_property": ["HSE06 single point (7 atoms, 32 k-points): 7 s on 16 vCPUs (AMD EPYC).", "r²SCAN DFPT permittivity and Born charges with their ground state (7 atoms, 108 k-points, further k-points of its own for the field's response): 9 s on 16 vCPUs (AMD EPYC).", "pydefect, image-charge correction: 2 s on 4 vCPUs (AMD EPYC).", "HSE06 ΔSCF core-level binding energy from a ground state and a spin-polarised core-hole run (28 atoms, 2×2×2 k-mesh): 22 min on 16 vCPUs (AMD EPYC).", "r²SCAN+rVV10 single point (7 atoms, 32 k-points): 9 s on 4 vCPUs (Intel Xeon).", "r²SCAN single point (7 atoms, 32 k-points): 5 s on 4 vCPUs (Intel Xeon).", "r²SCAN ΔSCF core-level binding energy from a ground state and a spin-polarised core-hole run (28 atoms, 2×2×2 k-mesh): 30 s on 16 vCPUs (Intel Xeon).", "Together these used 6.2 vCPU-hours."]}}